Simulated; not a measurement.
{"subject": "A step of wet etching: the Si–Si bond of SiH₃–SiH₃, attacked in water by HF with H₃O⁺, with 3 further water molecules", "context": "The cluster is a free molecule that stands for one site of silicon, with no lattice to hold it. The etchant is met in acidified HF. Clusters and etchants are crossed systematically, so this needn't be a workable etch, and one step's rate isn't a film's etch rate.", "cluster_smiles": "[SiH3:1][SiH3:2]", "etchant_smiles": "[FH:3].[OH3+]", "numbered_atoms": "1 is the centre, 2 leaves it, and 3 or an atom like it attacks. Protons on N, O, S and halogens are free to move, so the names are of the starting forms.", "total_charge": 1, "method": {"search": "A learned potential (OrbMol-v2), with a correction for the solvent that we fitted to DFT, searched at random for the complexes, intermediates and saddles, with protons passing directly or by way of the other molecules. It kept only paths on which the named etchant breaks the named bond, though a water may bind the centre too, and which leave the cluster's other bonds whole. So an attack by another of the molecules, on another bond or on a capping group may be faster. Most of that search ran on a quicker network that we taught to copy the potential, which then refined the lowest. All structures are closed shells, so no path by way of radicals, or of the solid's own electrons and holes, was searched.", "structures_and_vibrations": "B3LYP-D4 in PySCF, in a C-PCM continuum of water with SMD's radii (but at least 2 Å for metals), then converged the lowest candidates, followed each saddle downhill to both its ends by relaxations in short steps, and gave the vibrations, by differences of its forces. Its basis is def2-SVP on H to F, and def2-TZVP on heavier atoms without the main groups' f functions, with diffuse functions on N, chalcogens and halogens. Every structure, vibration and energy here is from DFT or beyond. ", "energies": "Final energies are single points by PySCF, in the def2-TZVPD basis with density fitting, in SMD's continuum of water at 25 °C, with SMD18's radii for Br and I and at least 2 Å for each metal. Elements past Kr have def2's scalar-relativistic core potentials, and there is no other relativity, no spin–orbit coupling and no counterpoise correction. The second continuum is C-PCM, with 1.2 times the van der Waals radii (1.32 Å for H, and at least 2.4 Å for metals) and no surface tensions. The values in a vacuum are on the same structures. There most ions with two or more negative charges don't bind their last electrons, which only the basis holds in. CCSD(T) is a composite estimate of its basis limit in a vacuum, with ωB97M-V's solvation energy added: Hartree–Fock in quadruple zeta, MP2's correlation extrapolated from triple and quadruple zeta (both by PySCF), and Psi4's DLPNO-CCSD(T) less its local MP2 in triple zeta, with its normal cut-offs, but for a tight one on pairs and looser ones on triples. The bases are jun-cc-pV(n+d)Z for H, B to F and Al to Cl, cc-pwCVnZ for the d block, and aug-cc-pwCVnZ less its highest diffuse shell for the heavier p block, with core potentials from Cu on. The d block's outer cores and the heavier p block's d shells are correlated, and other cores are frozen. On 14 small reactions of ours, the local approximation was 0.014 eV (0.6% of their mean size) from canonical CCSD(T) on average, and at most 0.04 eV (3%), and bound every complex a little too weakly.", "charges_and_bond_orders": "Charges, Wiberg's bond orders (both in intrinsic atomic orbitals) and frontier levels are ωB97M-V's in SMD. Atoms are numbered by their lines in that point's own structure, and angles are in degrees.", "free_energies": "A free energy adds to each method's energy the zero-point and thermal terms of a rigid rotor and harmonic oscillator, with Grimme's free-rotor entropy for soft modes, at 1 mol/L. Each state is the lowest arrangement that was found for it, with no symmetry number or entropy of conformers, so values are for one bond. Changes of conformer and of hydrogen bonds, the moves of protons away from an intermediate's centre or within the reactants' and products' complexes, and a metal's uptake of water are all taken to be fast.", "barriers_and_rates": "The barrier is the largest rise in free energy along the path, from the separate reactants, their complex, or any intermediate that is reached before that rise's top. B3LYP-D4, with estimated thermal terms, judges which minima off the path are so reached. But where such a minimum seemed deep enough to raise the barrier, and its way in lay within about 30 kJ/mol of that top, ωB97M-V at 25 °C settles it for all methods. Every method's barrier is along the path that is lowest by ωB97M-V, which needn't be its own lowest. Rates are Eyring's, with no tunnelling or recrossing. The continuum is that of pure water at 25 °C at every temperature, which is a rough stand-in for a hot or concentrated bath, and its own entropy is counted in the energy. Bringing molecules together costs a gas's entropy here, so a barrier from the separate reactants probably grows too fast with temperature, by roughly 15 kJ/mol in 100 K, and these rates give no reliable activation energy."}, "known_errors": "These calculations missed their check against measurements, in every method. On 31 measured rates of molecules in water, ωB97M-V's barriers are 13 kJ/mol (17%) off on average, which is over a hundredfold in rate. It orders 49 of 53 clearly different pairs of molecules' rates rightly, but its differences are about as far off as the measured ones are large. Against 19 etch rates of Si, Ge and their compounds, each taken as one site's barrier, it's 27 kJ/mol (30%) off, and orders only 16 of 21 clear pairs rightly, so it doesn't predict selectivities. Its 22 activation energies are 30 kJ/mol (51%) too low on average. No molecule tested an oxidation, fluoride's attack on Si, or any bond of Si or Ge but Si–O, and nothing tested HfO₂, ZrO₂, a low-k film or any III–V compound but AlN. For Si–Si and Si–H bonds, ωB97M-V's barriers are 4 kJ/mol (5%) off on average against five etch rates of silicon, in baths with no oxidant. In our own tests, three new searches in place of the one, with an earlier and less thorough way of following them up, moved 102 barriers by 4 kJ/mol (6%) on average, 13 of them by over 10, and by at most 26. Converging and vibrating the structures again in a triple-zeta basis on every atom moved 21 smaller cases' barriers by 1.2 kJ/mol (1.4%) on average, and by at most 4. The forces leave out the grid's response. Adding it, on a finer grid, moved 34 structures' free energies by 0.3 kJ/mol on average (0.4% of a typical barrier), and by at most 3.", "separate_reactants": {"about": "The zero of every level is the cluster alone at 1 mol/L, and the etchant together with its waters at 1 mol/L, each in the continuum. That leaves out the coming together of HF and H₃O⁺ from a dilute bath, whose free energy is +21 kJ/mol by ωB97M-V at 1 mol/L, from three waters round each.", "cluster": {"centre": "Si1", "centre's_charge": 0.39, "centre's_neighbours": [{"atoms": "Si1–Si2", "group": "SiH₃, which leaves", "length_ang": 2.348, "bond_order": 1.01, "charge": 0.39}, {"atoms": "Si1–H3", "group": "H", "length_ang": 1.487, "bond_order": 0.96, "charge": -0.13, "angle_from_the_leaving_atom": 110}, {"atoms": "Si1–H4", "group": "H", "length_ang": 1.487, "bond_order": 0.96, "charge": -0.13, "angle_from_the_leaving_atom": 110}, {"atoms": "Si1–H5", "group": "H", "length_ang": 1.487, "bond_order": 0.96, "charge": -0.13, "angle_from_the_leaving_atom": 110}], "highest_filled_eV": -10.248, "lowest_empty_eV": 1.155}, "etchant_with_its_waters": {"molecules": "HF + H₃O⁺ + 3 H₂O", "highest_filled_eV": -12.274, "imaginary_modes_counted_as_real_per_cm": ["30i"]}}, "mechanism": "direct: no adduct of the new group was found to lie on the path", "lowest_path_found": [{"point": "the reactants' complex", "molecules": "Si₂H₆ + HF + H₃O⁺ + 3 H₂O", "free_energy_at_25_C_kJ_per_mol": {"ωB97M-V": 30.4, "PBE0-D3(BJ)": 28.8, "r²SCAN-D4": 30.1, "LC-ωPBE-D3(BJ)": 29.0, "CCSD(T)": 32.4, "ωB97M-V in C-PCM": 35.5}, "energy_without_thermal_terms_by_ωB97M-V_kJ_per_mol": -14.0, "centre": "Si1", "centre's_charge": 0.39, "centre's_neighbours": [{"atoms": "Si1–Si2", "group": "SiH₃, which leaves", "length_ang": 2.348, "bond_order": 1.01, "charge": 0.39}, {"atoms": "Si1–H8", "group": "H", "length_ang": 1.487, "bond_order": 0.96, "charge": -0.13, "angle_from_the_leaving_atom": 110}, {"atoms": "Si1–H9", "group": "H", "length_ang": 1.486, "bond_order": 0.96, "charge": -0.13, "angle_from_the_leaving_atom": 111}, {"atoms": "Si1–H10", "group": "H", "length_ang": 1.486, "bond_order": 0.96, "charge": -0.13, "angle_from_the_leaving_atom": 111}]}, {"point": "saddle 1", "what": "Between the two ends of its descents, Si1–F3 forms, Si1–Si2 breaks, H19 moves from O7 to O5, H20 moves from O6 to Si2 and H23 moves from F3 to O7.", "unstable_mode_per_cm": "85i", "that_mode_mostly_changes": ["Si1–Si2", "Si2–H20"], "free_energy_at_25_C_kJ_per_mol": {"ωB97M-V": 134.5, "PBE0-D3(BJ)": 135.4, "r²SCAN-D4": 133.5, "LC-ωPBE-D3(BJ)": 147.2, "CCSD(T)": 145.3, "ωB97M-V in C-PCM": 155.9}, "energy_without_thermal_terms_by_ωB97M-V_kJ_per_mol": 78.8, "centre": "Si1", "centre's_charge": 0.85, "centre's_neighbours": [{"atoms": "Si1–Si2", "group": "SiH₃, which leaves", "length_ang": 2.821, "bond_order": 0.5, "charge": -0.03}, {"atoms": "Si1–F3", "group": "F", "length_ang": 1.729, "bond_order": 0.43, "charge": -0.62, "hydrogen_bonds_accepted": 1, "angle_from_the_leaving_atom": 168}, {"atoms": "Si1–H8", "group": "H", "length_ang": 1.479, "bond_order": 0.9, "charge": -0.16, "angle_from_the_leaving_atom": 72}, {"atoms": "Si1–H9", "group": "H", "length_ang": 1.477, "bond_order": 0.91, "charge": -0.18, "angle_from_the_leaving_atom": 88}, {"atoms": "Si1–H10", "group": "H", "length_ang": 1.476, "bond_order": 0.91, "charge": -0.18, "angle_from_the_leaving_atom": 91}], "other_changing_bonds": [{"atoms": "Si2–H20", "length_ang": 2.237, "bond_order": 0.15}, {"atoms": "F3–H23", "length_ang": 1.697, "bond_order": 0.09}, {"atoms": "O5–H19", "length_ang": 1.098, "bond_order": 0.54}, {"atoms": "O6–H20", "length_ang": 1.034, "bond_order": 0.66}, {"atoms": "O7–H19", "length_ang": 1.356, "bond_order": 0.29}]}, {"point": "the products' complex", "molecules": "SiH₃F + SiH₄ + H₃O⁺ + 3 H₂O", "free_energy_at_25_C_kJ_per_mol": {"ωB97M-V": -59.1, "PBE0-D3(BJ)": -31.2, "r²SCAN-D4": -40.8, "LC-ωPBE-D3(BJ)": -41.7, "CCSD(T)": -54.7, "ωB97M-V in C-PCM": -56.0}, "energy_without_thermal_terms_by_ωB97M-V_kJ_per_mol": -109.1, "centre": "Si1", "centre's_charge": 1.08, "centre's_neighbours": [{"atoms": "Si1–Si2", "group": "SiH₄, which leaves", "length_ang": 4.232, "bond_order": 0, "charge": 0.57}, {"atoms": "Si1–F3", "group": "F", "length_ang": 1.651, "bond_order": 0.57, "charge": -0.62, "hydrogen_bonds_accepted": 0}, {"atoms": "Si1–H8", "group": "H", "length_ang": 1.473, "bond_order": 0.92, "charge": -0.18}, {"atoms": "Si1–H9", "group": "H", "length_ang": 1.474, "bond_order": 0.92, "charge": -0.17}, {"atoms": "Si1–H10", "group": "H", "length_ang": 1.474, "bond_order": 0.92, "charge": -0.18}]}], "barrier": {"at_25_C_kJ_per_mol": {"ωB97M-V": 134.5, "PBE0-D3(BJ)": 135.4, "r²SCAN-D4": 133.5, "LC-ωPBE-D3(BJ)": 147.2, "CCSD(T)": 145.3, "ωB97M-V in C-PCM": 155.9}, "range_over_the_methods_kJ_per_mol": 22.4, "that_range_as_percent_of_ωB97M-V's_barrier": 17, "by_ωB97M-V_it_runs": "from the separate reactants to saddle 1", "its_parts_by_ωB97M-V_kJ_per_mol": {"energy_in_a_vacuum": 181.2, "the_continuum": -102.4, "zero_point_energy": 9.7, "thermal_enthalpy": 0.8, "minus_T_times_entropy": 45.2}, "the_same_rise_by_the_structures'_B3LYP-D4_kJ_per_mol": 153.8}, "rates": [{"celsius": 25, "barrier_by_ωB97M-V_kJ_per_mol": 134.5, "log10_of_the_rate_per_second_with_1_mol_per_L_of_etchant_with_its_parts_together": {"ωB97M-V": -10.8, "PBE0-D3(BJ)": -10.9, "r²SCAN-D4": -10.6, "LC-ωPBE-D3(BJ)": -13.0, "CCSD(T)": -12.7, "ωB97M-V in C-PCM": -14.5}}, {"celsius": 80, "barrier_by_ωB97M-V_kJ_per_mol": 143.4, "log10_of_the_rate_per_second_with_1_mol_per_L_of_etchant_with_its_parts_together": {"ωB97M-V": -8.3, "PBE0-D3(BJ)": -8.5, "r²SCAN-D4": -8.2, "LC-ωPBE-D3(BJ)": -10.2, "CCSD(T)": -9.9, "ωB97M-V in C-PCM": -11.5}}], "net_reaction": {"about": "That bond's reaction with the neutral reagent, between separate molecules in the continuum with no explicit water, each at 1 mol/L but for water, which is pure. Against eight measured equilibria, ωB97M-V's net reactions are 28 kJ/mol (109%) too favourable for the four in which HF replaces a borate's OH, and 6 (47%) off on average for the rest. Against the NBS tables (Wagman et al., J. Phys. Chem. Ref. Data 11, Suppl. 2, 1982), ωB97M-V in SMD hydrates a lone HF 14 kJ/mol (43%) too weakly, and a water 4 kJ/mol (16%) too strongly, which by itself makes the side with HF too high.", "smiles": "F + [SiH3][SiH3] >> F[SiH3] + [SiH4]", "free_energy_at_25_C_kJ_per_mol": {"ωB97M-V": -116.2, "PBE0-D3(BJ)": -93.1, "r²SCAN-D4": -108.8, "LC-ωPBE-D3(BJ)": -101.3, "CCSD(T)": -111.1, "ωB97M-V in C-PCM": -117.5}, "energy_without_thermal_terms_by_ωB97M-V_kJ_per_mol": -111.5}, "other_saddles_or_held_points": {"about": "These are the structures' own B3LYP-D4 energies, with no thermal terms, above the reactants' complex. None is on the paths above.", "list": [{"between": ["the reactants' complex", "a side reaction's product"], "is_a_saddle": true, "energy_kJ_per_mol": 92.4, "changing_bonds_ang": ["Si–F 2.20", "Si–H 1.55", "F–H 1.29", "O–H 1.09", "O–H 1.03"]}, {"between": ["the products' complex", "an adduct"], "is_a_saddle": true, "energy_kJ_per_mol": 106.6, "changing_bonds_ang": ["Si–Si 2.70", "Si–H 2.39"]}]}, "starts_in_the_search": 8231, "series": ["Si–SiH₃, with H or SiH₃ on the centre, in which what changes is the number of SiH₃ groups on the centre", "Si–SiH₃, with H or OH on the centre, in which what changes is the number of OH groups on the centre", "Si–SiH₃, with H or F on the centre, in which what changes is the number of F groups on the centre", "MH₃–M′H₃, in which what changes is the elements M and M′", "Si–SiH₃, with H or NH₂ on the centre, in which what changes is the number of NH₂ groups on the centre", "SiH₃–SiH₃ with each etchant"], "structures_ang": {"the separate cluster": ["Si 0.959 0.636 -0.232", "Si -0.959 -0.636 0.233", "H 0.786 1.385 -1.506", "H 1.211 1.614 0.860", "H 2.148 -0.247 -0.360", "H -1.225 -1.594 -0.873", "H -0.777 -1.407 1.492", "H -2.143 0.249 0.387"], "the reactants' complex": ["Si 0.952 2.861 -0.546", "Si 2.148 0.888 -0.108", "F -0.009 -3.194 -0.089", "O -0.610 -1.691 -2.053", "O 0.211 -1.916 1.890", "O -1.344 0.261 1.571", "O -1.693 0.295 -1.121", "H 1.808 4.044 -0.263", "H 0.531 2.915 -1.970", "H -0.257 2.943 0.314", "H 2.428 0.768 1.347", "H 3.445 0.909 -0.835", "H 1.384 -0.306 -0.545", "H 0.082 -2.624 0.824", "H -0.350 -2.301 -1.290", "H 0.215 -1.409 -2.488", "H -1.102 -0.795 -1.633", "H -0.363 -1.103 1.824", "H -0.102 -2.410 2.665", "H -0.946 1.090 1.887", "H -2.182 0.183 2.056", "H -1.602 0.304 -0.131", "H -2.645 0.292 -1.308"], "saddle 1": ["Si 1.430 0.775 0.541", "Si 2.832 -1.672 0.502", "F 0.913 2.424 0.604", "O -1.561 -0.751 -1.535", "O -2.784 0.992 0.034", "O -0.365 -2.167 0.213", "O -1.574 3.122 -0.090", "H 2.848 1.042 0.864", "H 1.047 0.526 -0.863", "H 0.533 0.273 1.600", "H 3.884 -1.298 -0.512", "H 2.735 -3.170 0.284", "H 3.597 -1.614 1.801", "H -0.916 -0.310 -2.116", "H -2.331 0.333 -0.579", "H -2.162 -1.242 -2.123", "H -0.336 -3.111 -0.039", "H -2.726 0.632 0.938", "H -2.246 1.948 0.002", "H 0.611 -1.834 0.293", "H -0.848 -1.641 -0.538", "H -1.938 3.781 0.525", "H -0.643 2.962 0.194"], "the products' complex": ["Si -1.758 1.335 -1.818", "Si 1.657 -1.164 -1.732", "F -2.006 1.559 -3.435", "O -1.328 0.976 0.744", "O 1.070 1.569 1.307", "O -0.887 -1.626 1.426", "O 1.675 -0.768 1.933", "H -0.687 2.295 -1.495", "H -3.067 1.649 -1.217", "H -1.364 -0.081 -1.720", "H 1.362 -1.206 -3.186", "H 1.579 0.238 -1.258", "H 3.023 -1.692 -1.491", "H -0.933 -2.240 0.674", "H 0.070 1.426 1.063", "H -1.314 0.017 0.998", "H -2.002 1.397 1.301", "H 0.669 -1.997 -1.007", "H 1.539 1.819 0.490", "H -1.421 -2.035 2.126", "H 0.791 -1.202 1.836", "H 1.925 -0.872 2.866", "H 1.409 0.603 1.594"]}, "run_times": ["search by a learned potential (OrbMol-v2) plus a model of solvation, 2 runs (15 to 23 atoms): 392 to 1,295 s each on 16 vCPUs (AMD EPYC).", "convergence of saddles, with the descents to their ends, by B3LYP-D4 in C-PCM water, in PySCF, 3 runs (23 atoms): 583 to 842 s each on 8 vCPUs (Intel Xeon).", "relaxation of the lowest candidates by B3LYP-D4 in C-PCM water, in PySCF, 2 runs (23 atoms): 282 to 283 s each on 8 vCPUs (AMD EPYC, Intel Xeon).", "vibrations by B3LYP-D4 in C-PCM water, in PySCF, 3 runs (23 atoms): 286 to 484 s each on 16 vCPUs (AMD EPYC, Intel Xeon).", "search by a learned potential (OrbMol-v2) plus a model of solvation, 4 runs (2 to 8 atoms): 11 to 21 s each on 4 vCPUs (AMD EPYC).", "relaxation of the lowest candidates by B3LYP-D4 in C-PCM water, in PySCF, 5 runs (2 to 15 atoms): 12 to 165 s each on 4 vCPUs (AMD EPYC, Intel Xeon).", "vibrations by B3LYP-D4 in C-PCM water, in PySCF, 5 runs (2 to 15 atoms): 7 to 311 s each on 4 vCPUs (AMD EPYC).", "def2-TZVPD single points in PySCF, in four functionals in SMD water, and in ωB97M-V also in C-PCM and a vacuum, 8 runs (2 to 23 atoms): 11 to 640 s each on 4 vCPUs (AMD EPYC, Intel Xeon)."]}